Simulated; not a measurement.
{"formula": "RbCu2TaSe4", "space_group": "Ama2", "property": "Pockels effect", "method": {"name": "r²SCAN perturbation theory for χ⁽²⁾, the Raman tensors and the Born charges, and r²SCAN+rVV10 finite displacements for the vibrations at Γ, in a clamped cell at 0 K and at low optical frequency", "program": "The DFT code, with our own scripts for combining those by Veithen, Gonze and Ghosez's formula", "known_error": "In our tests on ten bulk crystals with gaps over 1.5 eV in r²SCAN, a main entry was typically 16% from the measured one and 0.6 to 1.3 times it, but three or four times off against films of AlN and GaN, and other entries were rougher."}, "notes": ["r is in Voigt's notation, with x, y and z along a, b and c. Symmetry gives the entries that aren't listed, and all change sign in the inverted crystal.", "Each largest value is over all polarisations of the light and directions of the field. The field's sense, which isn't given, is the one that makes r positive, and its parts' signs follow that.", "A field E changes the refractive index n by −n³rE/2.", "Copper's filled 3d levels lie too high in r²SCAN, which often makes the gap far too narrow, so the electrons' response may be several times too large.", "The values leave out spin–orbit coupling.", "The remaining notes are on the crystal's structure and ground state.", "r²SCAN+rVV10 puts Cu's and Ag's filled d levels too high, so such a compound's gap is typically 0.6 to 1.1 eV too narrow, and can close."], "structure": {"cell": {"a": 7.672, "b": 19.143, "c": 5.663}, "sites": [["Rb", "4b", 0.25, 0.1829, 0], ["Cu", "4a", 0, 0, 0.2634], ["Cu", "4b", 0.25, 0.3944, 0.247], ["Ta", "4b", 0.25, 0.392, 0.7472], ["Se", "4b", 0.25, 0.291, 0.4957], ["Se", "4b", 0.25, 0.4971, 0.4994], ["Se", "8c", 0.0067, 0.1062, 0.4959]], "relaxed_in": "r²SCAN+rVV10", "starting_structure": "a measured one from the Crystallography Open Database"}, "values": {"largest_r_pm_per_V": 1.58, "largest_n3r_pm_per_V": 19.8, "largest_n3r_over_the_permittivity_along_the_field_pm_per_V": 2.72, "of_the_largest_r": {"light_polarised": "at θ = 52° from z and φ = 90° from x", "field": "at θ = 49° from z and φ = 90° from x", "electrons_part_pm_per_V": 1.49, "ions_part_pm_per_V": 0.09, "clamped_permittivity_along_the_field": 7.31, "vibrations_that_give_most": [{"frequency_cm-1": 66, "part_pm_per_V": 0.26, "kinetic_energy": "71% on Rb, 16% on Se and 10% on Cu"}, {"frequency_cm-1": 75, "part_pm_per_V": 0.21, "kinetic_energy": "41% on Rb, 27% on Se, 17% on Cu and 14% on Ta"}, {"frequency_cm-1": 290, "part_pm_per_V": -0.19, "kinetic_energy": "59% on Se and 37% on Ta"}]}, "of_the_largest_n3r": {"light_polarised": "at θ = 46° from z and φ = 0° from x", "field": "at θ = 77° from z and φ = 0° from x", "refractive_index": 2.374, "r_pm_per_V": 1.48, "electrons_part_pm_per_V": 1.4, "ions_part_pm_per_V": 0.08, "vibrations_that_give_most": [{"frequency_cm-1": 47, "part_pm_per_V": 0.28, "kinetic_energy": "86% on Rb"}, {"frequency_cm-1": 121, "part_pm_per_V": -0.11, "kinetic_energy": "55% on Se, 23% on Cu and 21% on Ta"}]}, "r_pm_per_V": {"r51": -1.45, "r23": 1.31, "r42": 1.23, "r13": -1.15, "r33": 0.56}, "electrons_parts_pm_per_V": {"r51": -1.3, "r23": 1.39, "r42": 1.15, "r13": -1.48, "r33": 0.31}, "ions_parts_pm_per_V": {"r51": -0.15, "r23": -0.08, "r42": 0.08, "r13": 0.33, "r33": 0.25}, "refractive_indices_for_light_polarised": {"along a": 2.303, "along b": 2.235, "along c": 2.457}}, "ground_state": {"method": "r²SCAN+rVV10", "program": "dft", "energy_above_hull_meV_per_atom": 0, "magnetic_order": "none"}, "notes_on_the_results": {"notes": ["The electrons' response keeps r²SCAN's own gap, which is about 1.9 eV on its k-mesh, though a mesh can miss the band edges. The cell is clamped, as above its acoustic resonances, so the part that a piezoelectric strain adds is left out.", "The ratio of n³r to the clamped permittivity along the field is largest for about the same light and field as r."]}, "run_times": {"this_property": ["r²SCAN DFPT Raman tensors and χ⁽²⁾ with their ground state (16 atoms, 48 k-points, 180-point k-mesh for the density and further k-points of its own for the field's response): 4.6 min on 16 vCPUs (AMD EPYC).", "r²SCAN+rVV10 finite-difference Γ-point phonons with their ground state (16 atoms, 48 k-points): 7.4 min on 4 vCPUs (AMD EPYC 9R45).", "r²SCAN DFPT permittivity and Born charges with their ground state (16 atoms, 48 k-points, further k-points of its own for the field's response): 2.4 min on 4 vCPUs (Intel Xeon 6975P-C).", "Together these used 1.9 vCPU-hours."]}}